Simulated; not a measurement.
{"formula": "Gd3Al5O12", "space_group": "Ia-3d", "property": "surface energy and band edges", "of": {"face": "(1 1 0)", "terminations": ["half a plane of O, with O at 0.16 Å and GdAlO at 0.36 Å beneath it as cut", "half a plane of O, with O at 0.54 Å and 2 Al at 0.69 Å beneath it as cut"]}, "method": {"name": "r²SCAN on a slab", "program": "dft"}, "notes": ["The cut leaves half of one plane on each side, and a face that ends in a whole plane can have very different values.", "The cut breaks 11.6 Al–O (1.77 to 1.93 Å) and 11.6 Gd–O (2.34 to 2.48 Å) bonds per nm², for the two new faces together.", "The slab's two sides differ, so its energy and stress are their means, and any pair of numbers is in the order of the terminations.", "The slab is bare and stoichiometric. A learned potential (PET-OMat, with Tb for Gd) chose its cut.", "The remaining notes are on the crystal's structure and ground state.", "The gap in r²SCAN is typically 20 to 30% too narrow, by our tests.", "r²SCAN can choose the wrong magnetic order, or give one to a crystal that really has none."], "caution": "Some of these results are doubtful; see the notes after them.", "values": {"mean_surface_energy_J_per_m2": null, "ionisation_energy_eV": null, "electron_affinity_eV": null}, "structure": {"cell": {"a": 12.107}, "sites": [["Gd", "24c", 0.125, 0, 0.25], ["Al", "16a", 0, 0, 0], ["Al", "24d", 0.375, 0, 0.25], ["O", "96h", 0.0317, 0.049, 0.6483]], "relaxed_in": "r²SCAN", "starting_structure": "a calculated one from the Materials Project", "slab": {"atoms": 240, "thickness_A": 25.7, "surface_cell": {"a": 10.48, "b": 10.48, "gamma": 109.5}}}, "ground_state": {"method": "r²SCAN", "program": "dft", "energy_above_hull_meV_per_atom": 0, "magnetic_order": "antiferromagnetic", "kind_of_order_is_decided_in_this_method": false}, "notes_on_the_results": {"notes": ["As cut, the slab has an electric field inside, from a polar cut or from charge that passes between its sides, and it wasn't relaxed. Another termination of this face needn't have one. Such a field tilts a slab's levels, and makes its energy depend on its thickness. So its figures are unreliable, and none is given as a value.", "The remaining notes are on the crystal's structure and ground state.", "The magnetic order is undecided, since the lowest states are too close to rank with confidence.", "The gap depends on the order: in r²SCAN and on the same k-points, another state, with a net moment of 7.0 μB per formula unit, has a gap that is 0.13 eV narrower."], "on_the_method": {"known_error": "None applies, since it gives no value."}}, "run_times": {"this_property": ["The learned potential PET-OMat, first guess at the structure, which DFT may not use (80 atoms): 14 s on 4 vCPUs (AMD EPYC).", "The learned potential PET-OMat, screening and relaxations of candidate slabs, 4 runs: from 8 s (at most 96 atoms) to 6.3 min (at most 200 atoms, 1 face) on 16 vCPUs, summing to 12 min.", "r²SCAN single point, 8 runs (spin-polarised): from 52 s (80 atoms, 12 k-points) to 11 min (240 atoms, 4 k-points, cell with vacuum) on 16 vCPUs (AMD EPYC), summing to 40 min.", "r²SCAN single point, 5 runs (spin-polarised): from 8.0 min (80 atoms, 288 k-points) to 83 min (240 atoms, 36 k-points, cell with vacuum) on 32 vCPUs, summing to 3.1 h.", "r²SCAN relaxation in a fixed cell, 2 runs (4 k-points, spin-polarised, cell with vacuum): 12 min (160 atoms, 21 steps) and 12 min (240 atoms, 7 steps) on 16 vCPUs (AMD EPYC).", "r²SCAN single point with band energies, 2 runs (spin-polarised): 28 s (80 atoms, 2×2×2 k-mesh, bands at 1 k-point) and 18 min (240 atoms, 4 k-points, bands at 14 k-points, cell with vacuum) on 16 vCPUs (AMD EPYC).", "HSE06 single point with band energies (80 atoms, 2×2×2 k-mesh, bands at 1 k-point, spin-polarised): 2.2 min on 32 vCPUs (Intel Xeon).", "HSE06 single point (160 atoms, 4 k-points, spin-polarised, cell with vacuum): 9.2 h on 32 vCPUs (Intel Xeon).", "Together these used 422 vCPU-hours.", "These runs were for 4 cuts of its faces together."]}}